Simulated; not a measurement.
{"formula": "KCr5O8", "space_group": "C2/m", "property": "Bader charges", "method": {"name": "r²SCAN+U (U = 1 eV on Cr), with Bader's analysis of the density", "program": "our DFT code", "known_error": "In our tests on over 100 crystals, our DFT code's and VASP's mean charges of an element differed by 0.01 e in the median, and by about 0.3 e at most, in perchlorates, where our DFT code's match a calculation with all the electrons."}, "notes": ["Sites are numbered by element in the order of the structure's list, and are given only where an element's atoms differ by 0.05 e or more.", "A Bader charge is not an oxidation state: in a salt it's usually smaller, and in an alloy it also counts how the atoms share the space.", "Our own script averages the atoms' charges, and gives any maximum of the density on a bond between two like atoms of a non-metal or metalloid to those atoms.", "The remaining notes are on the crystal's structure and ground state.", "In our tests on oxides, the gap in r²SCAN with a U missed measured ones by 0.5 eV on average, and was about as often too wide as too narrow.", "r²SCAN+U can choose the wrong magnetic order, or give one to a crystal that really has none."], "values": {"mean_charges_e": {"K": 0.88, "Cr": 1.82, "O": -1.25}, "charges_of_unlike_sites_e": {"O1": -1.25, "O2": -1.32, "O3": -1.2, "O4": -1.22}, "mean_basin_volumes_Å3": {"K": 17.9, "Cr": 7.8, "O": 12.3}}, "structure": {"cell": {"a": 14.878, "b": 2.962, "c": 7.322, "beta": 106.11}, "sites": [["K", "2a", 0, 0, 0], ["Cr", "2d", 0, 0.5, 0.5], ["Cr", "4i", 0.1585, 0, 0.4611], ["Cr", "4i", 0.2039, 0, 0.8343], ["O", "4i", 0.079, 0, 0.6354], ["O", "4i", 0.2665, 0, 0.3496], ["O", "4i", 0.3262, 0, 0.0234], ["O", "4i", 0.4147, 0, 0.6701]], "relaxed_in": "r²SCAN+U (U = 1 eV on Cr)", "starting_structure": "a calculated one from the Open Quantum Materials Database"}, "ground_state": {"method": "r²SCAN+U", "program": "our DFT code", "energy_above_hull_meV_per_atom": 20, "magnetic_order": "antiferromagnetic"}, "run_times": {"this_property": ["Our DFT code, r²SCAN+U single point with Bader charges (28 atoms, 196 k-points, spin-polarised): 32 s on 16 vCPUs (AMD EPYC)."]}}